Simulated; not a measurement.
{"formula": "Cu2FeO2(BO3)", "space_group": "P1", "property": "magnetic ground state among collinear orders", "method": {"name": "r²SCAN+U (U = 3 eV on Cu and 2.5 eV on Fe)", "program": "dft", "known_error": "On oxides and halides with a U in our tests, it told rightly whether a magnet has a net moment or is an antiferromagnet in 158 of 184, missed measured ordered moments by 0.3 μB on average, and gave an order to 10 of 11 that really have none. Its competing phases and elements may have used any of our builds. Put on one zero, their energies agreed within 0.13 meV per atom in nine of ten, but about one magnetic run in fifty ended in another state."}, "notes": ["The moments are spins alone, and a site's is that within a sphere whose radius is about 0.4 of its atom's shortest bond.", "A label such as Cu1 counts that element's sites, in the structure's order.", "In our tests on ten oxides and oxychlorides of divalent Cu, the gap in r²SCAN with a U missed measured ones by 0.4 eV on average, and was from 1.0 too narrow to 0.4 too wide.", "Where Cu is beyond divalent, the gap and the moments can be false: r²SCAN with a U gave both to LaCuO₃, whose films are paramagnetic metals (Wang et al., arXiv:2504.07369, 2025)."], "caution": "Some of these results are doubtful; see the notes after them.", "structure": {"cell": {"a": 3.111, "b": 9.576, "c": 12.046, "alpha": 89.61, "beta": 90.15, "gamma": 82.28}, "sites": [["Cu", "1a", 0, 0, 0], ["Cu", "1a", -0.0088, 0.4971, 0.498], ["Cu", "1a", 0.0096, 0.5027, 0.7773], ["Cu", "1a", 0.0627, 0.0094, 0.7157], ["Cu", "1a", 0.4367, 0.2216, 0.1183], ["Cu", "1a", 0.4906, 0.9983, 0.4957], ["Cu", "1a", 0.9076, 0.9847, 0.2747], ["Cu", "1a", 0.9858, 0.4859, 0.2201], ["Fe", "1a", 0.4206, 0.7303, 0.3793], ["Fe", "1a", 0.5108, 0.4889, 0.0011], ["Fe", "1a", 0.5594, 0.2649, 0.6136], ["Fe", "1a", 0.5994, 0.7759, 0.8765], ["B", "1a", 0.4409, 0.7591, 0.1314], ["B", "1a", 0.471, 0.2633, 0.3614], ["B", "1a", 0.5218, 0.7333, 0.6324], ["B", "1a", 0.5527, 0.2299, 0.8624], ["O", "1a", 0.0037, 0.3985, 0.6425], ["O", "1a", 0.0308, 0.8962, 0.8504], ["O", "1a", 0.0512, 0.3936, 0.0725], ["O", "1a", 0.1026, 0.1289, 0.5837], ["O", "1a", 0.3499, 0.825, 0.2301], ["O", "1a", 0.4443, 0.3316, 0.2611], ["O", "1a", 0.438, 0.8343, 0.0337], ["O", "1a", 0.4551, 0.3411, 0.4584], ["O", "1a", 0.4669, 0.8778, 0.6287], ["O", "1a", 0.4803, 0.3757, 0.8618], ["O", "1a", 0.5352, 0.615, 0.1316], ["O", "1a", 0.5204, 0.1191, 0.3659], ["O", "1a", 0.5215, 0.6541, 0.5381], ["O", "1a", 0.5448, 0.1534, 0.9577], ["O", "1a", 0.575, 0.6681, 0.735], ["O", "1a", 0.6261, 0.1643, 0.7619], ["O", "1a", 0.8765, 0.8651, 0.4099], ["O", "1a", 0.936, 0.0869, 0.1427], ["O", "1a", 0.9624, 0.5951, 0.354], ["O", "1a", 0.9758, 0.6033, 0.921]], "relaxed_in": "r²SCAN+U (U = 3 eV on Cu and 2.5 eV on Fe)", "starting_structure": "a calculated one from the Materials Project"}, "values": {"magnetic_order": "antiferromagnetic", "kind_of_order_is_decided_in_this_method": true, "net_moment_μB_per_formula_unit": 0.0, "site_moments_μB": {"Cu1": [0.69, -0.69], "Cu2": [0.71, -0.71], "Cu3": [0.71, -0.71], "Cu4": [0.7, -0.7], "Cu5": [0.7, -0.7], "Cu6": [0.67, -0.67], "Cu7": [0.69, -0.69], "Cu8": [0.71, -0.71], "Fe1": [4.0, -4.0], "Fe2": [3.97, -3.97], "Fe3": [4.0, -4.0], "Fe4": [3.86, -3.86], "O1": [0.14, -0.14], "O2": [0.04, -0.04], "O4": [0.03, -0.03], "O5": [0.1, -0.1], "O7": [0.11, -0.11], "O8": [0.1, -0.1], "O11": [0.1, -0.1], "O15": [0.11, -0.11], "O16": [0.1, -0.1], "O18": [0.06, -0.06], "O19": [0.12, -0.12], "O20": [0.17, -0.17]}, "list_of_orders": [{"order": "the ground state's order (spins opposed in all of the Cu1–Cu5 pairs at 2.92 Å, all of the Cu6–Cu7 pairs at 2.96 Å, all of the Cu4–Cu6 pairs at 2.96 Å, none of the Cu3–Fe4 pairs at 3.02 Å, all of the Cu5–Fe2 pairs at 3.86 Å, all of the Cu6–Fe3 pairs at 3.90 Å and all of the Cu6–Fe1 pairs at 3.91 Å)", "energy_meV_per_magnetic_atom": -37}, {"order": "spins opposed in all of the Cu1–Cu5 pairs at 2.92 Å, all of the Cu6–Cu7 pairs at 2.96 Å, none of the Cu4–Cu6 pairs at 2.96 Å, none of the Cu3–Fe4 pairs at 3.02 Å, all of the Cu5–Fe2 pairs at 3.86 Å, all of the Cu6–Fe3 pairs at 3.90 Å and all of the Cu6–Fe1 pairs at 3.91 Å", "energy_meV_per_magnetic_atom": -35}, {"order": "spins opposed in all of the Cu1–Cu5 pairs at 2.92 Å, all of the Cu6–Cu7 pairs at 2.96 Å, none of the Cu4–Cu6 pairs at 2.96 Å, all of the Cu3–Fe4 pairs at 3.02 Å, all of the Cu5–Fe2 pairs at 3.86 Å, all of the Cu6–Fe3 pairs at 3.90 Å and all of the Cu6–Fe1 pairs at 3.91 Å", "energy_meV_per_magnetic_atom": -35}, {"order": "Cu opposed to Fe (spins opposed in none of the Cu1–Cu5 pairs at 2.92 Å, none of the Cu6–Cu7 pairs at 2.96 Å, none of the Cu4–Cu6 pairs at 2.96 Å, all of the Cu3–Fe4 pairs at 3.02 Å, all of the Cu5–Fe2 pairs at 3.86 Å, all of the Cu6–Fe3 pairs at 3.90 Å and all of the Cu6–Fe1 pairs at 3.91 Å)", "energy_meV_per_magnetic_atom": -24}, {"order": "parallel spins", "energy_meV_per_magnetic_atom": 0}]}, "ground_state": {"method": "r²SCAN+U", "program": "dft", "energy_above_hull_meV_per_atom": 30}, "notes_on_the_results": {"notes": ["By their coarse meshes of k-points, the list's energies can be several meV off.", "Another structure of this formula, one from OQMD in space group P2_1/c, lies 10 meV per atom below the crystal.", "Spins are opposed in all of the Cu1–Cu5 pairs at 2.94 Å and in none of the Cu5–Fe2 pairs at 2.95 Å. The pairs that O bridges at over 140° are Cu–O–Fe at 3.85 Å (151°) and 3.87 Å (155 to 156°), all opposed; and Fe–O–Fe at 3.96 Å (155°), all opposed.", "This is the lowest state found from 83 collinear starts. The list's distances and energies, per Cu or Fe atom, are from rougher runs with fewer k-points, on the structure relaxed from parallel spins. With the two compared states relaxed and with the full k-points, this state lies 40 meV per Cu or Fe atom below parallel spins. The list leaves out further states, from −33 up.", "The electrons with a U may settle in several states, and this is the lowest that a search found in this cell."]}}